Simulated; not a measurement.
{"formula": "Rb2H2P2O6·2H2O", "space_group": "P2_1/c", "property": "electric field gradients and quadrupole couplings", "method": {"name": "r²SCAN", "program": "dft", "known_error": "In our tests on 74 crystals, 83 quadrupole couplings of various elements lay typically 10% from the measured ones, and within 25% four times in five, though small ones can be far off."}, "notes": ["The gradients are for atoms at rest. Vzz is the tensor's principal value of largest size. A coupling is the size of eQVzz/h, for the isotope's tabulated quadrupole moment Q (Stone, IAEA, INDC(NDS)-0833, 2021). A site's number counts its element's sites in the structure's order.", "Our tests had no ²H. Where water or a CH₃, NH₃ or NH₄ group turns, a measured coupling is an average, and can be far smaller.", "The remaining notes are on the crystal's structure and ground state.", "The gap in r²SCAN is typically 20 to 30% too narrow, by our tests."], "caution": "Some of these results are doubtful; see the notes after them.", "structure": {"cell": {"a": 14.807, "b": 9.102, "c": 6.838, "beta": 98.93}, "sites": [["Rb", "4e", 0.1331, 0.1545, 0.1161], ["Rb", "4e", 0.3192, 0.6155, 0.9111], ["H", "4e", 0.0754, 0.6856, 0.7917], ["H", "4e", 0.2056, 0.5568, 0.373], ["H", "4e", 0.3086, 0.5377, 0.4305], ["H", "4e", 0.3272, 0.1744, 0.5751], ["H", "4e", 0.3257, 0.2145, 0.9041], ["H", "4e", 0.4961, 0.1639, 0.3048], ["P", "4e", 0.0582, 0.5672, 0.0652], ["P", "4e", 0.4887, 0.0489, 0.8517], ["O", "4e", 0.0196, 0.7043, 0.1471], ["O", "4e", 0.1087, 0.6074, 0.8819], ["O", "4e", 0.1224, 0.0266, 0.7052], ["O", "4e", 0.2566, 0.5859, 0.4754], ["O", "4e", 0.2881, 0.2126, 0.4582], ["O", "4e", 0.3863, 0.0622, 0.7855], ["O", "4e", 0.4567, 0.6895, 0.6455], ["O", "4e", 0.4658, 0.0635, 0.2798]], "relaxed_in": "r²SCAN", "starting_structure": "a calculated one from the Materials Project"}, "values": {"sites": {"Rb1": {"Vzz_1e21_V_per_m2": -2.49, "asymmetry": 0.41, "Vzz_axis": "at 38° to the line to its nearest atom, an H", "isotope": "87Rb", "quadrupole_coupling_size_MHz": 8.04, "highest_NQR_line_MHz": 4.13}, "Rb2": {"Vzz_1e21_V_per_m2": -2.69, "asymmetry": 0.66, "Vzz_axis": "towards a neighbouring O", "isotope": "87Rb", "quadrupole_coupling_size_MHz": 8.68, "highest_NQR_line_MHz": 4.64}, "H1": {"Vzz_1e21_V_per_m2": 2.23, "asymmetry": 0.13, "isotope": "2H", "quadrupole_coupling_size_MHz": 0.154, "highest_NQR_line_MHz": 0.12}, "H2": {"Vzz_1e21_V_per_m2": 3.28, "asymmetry": 0.11, "isotope": "2H", "quadrupole_coupling_size_MHz": 0.226, "highest_NQR_line_MHz": 0.176}, "H3": {"Vzz_1e21_V_per_m2": 3.69, "asymmetry": 0.11, "isotope": "2H", "quadrupole_coupling_size_MHz": 0.255, "highest_NQR_line_MHz": 0.198}, "H4": {"Vzz_1e21_V_per_m2": 3.64, "asymmetry": 0.11, "isotope": "2H", "quadrupole_coupling_size_MHz": 0.251, "highest_NQR_line_MHz": 0.196}, "H5": {"Vzz_1e21_V_per_m2": 3.7, "asymmetry": 0.13, "isotope": "2H", "quadrupole_coupling_size_MHz": 0.255, "highest_NQR_line_MHz": 0.2}, "H6": {"Vzz_1e21_V_per_m2": 2.15, "asymmetry": 0.11, "isotope": "2H", "quadrupole_coupling_size_MHz": 0.149, "highest_NQR_line_MHz": 0.116}, "P1": {"Vzz_1e21_V_per_m2": 4.26, "asymmetry": 0.34}, "P2": {"Vzz_1e21_V_per_m2": 3.41, "asymmetry": 0.17}, "O1": {"Vzz_1e21_V_per_m2": 7.4, "asymmetry": 0.32, "isotope": "17O", "quadrupole_coupling_size_MHz": 4.58, "highest_NQR_line_MHz": 1.35}, "O2": {"Vzz_1e21_V_per_m2": 10.3, "asymmetry": 0.76, "isotope": "17O", "quadrupole_coupling_size_MHz": 6.37, "highest_NQR_line_MHz": 1.75}, "O3": {"Vzz_1e21_V_per_m2": 7.14, "asymmetry": 0.28, "isotope": "17O", "quadrupole_coupling_size_MHz": 4.42, "highest_NQR_line_MHz": 1.31}, "O4": {"Vzz_1e21_V_per_m2": -13.1, "asymmetry": 0.83, "isotope": "17O", "quadrupole_coupling_size_MHz": 8.14, "highest_NQR_line_MHz": 2.21}, "O5": {"Vzz_1e21_V_per_m2": -14.3, "asymmetry": 0.78, "isotope": "17O", "quadrupole_coupling_size_MHz": 8.85, "highest_NQR_line_MHz": 2.43}, "O6": {"Vzz_1e21_V_per_m2": 7.16, "asymmetry": 0.15, "isotope": "17O", "quadrupole_coupling_size_MHz": 4.43, "highest_NQR_line_MHz": 1.32}, "O7": {"Vzz_1e21_V_per_m2": 7.8, "asymmetry": 0.16, "isotope": "17O", "quadrupole_coupling_size_MHz": 4.83, "highest_NQR_line_MHz": 1.44}, "O8": {"Vzz_1e21_V_per_m2": 10.7, "asymmetry": 0.69, "isotope": "17O", "quadrupole_coupling_size_MHz": 6.61, "highest_NQR_line_MHz": 1.84}}}, "ground_state": {"method": "r²SCAN", "program": "dft", "energy_above_hull_meV_per_atom": 56, "magnetic_order": "none"}, "notes_on_the_results": {"notes": ["Where the asymmetry is near 1, Vzz's sign and axis say little."]}, "run_times": {"this_property": ["r²SCAN single point with electric field gradients (72 atoms, 48 k-points): 29 s on 16 vCPUs (AMD EPYC)."]}}